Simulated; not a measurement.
{"formula": "Na2Li3IrO6", "space_group": "C2/m", "property": "band gap", "method": {"name": "HSE06, without phonons or spin–orbit coupling", "program": "dft", "known_error": "In our one test on a magnet of a 4d or 5d metal HSE06's gap was about 2 eV wider than the measured one, and in 44 magnetic insulators of 3d metals it missed by 0.7 eV on average."}, "notes": ["The least direct gap is taken within one spin.", "HSE06 with spin–orbit coupling isn't set up here for magnets.", "Spin–orbit coupling, which is left out, may change this gap.", "An atomic sphere holds only a third to three quarters of a 4d or 5d ion's spin.", "Coordinates of k are in the reciprocal axes of the conventional cell.", "The remaining notes are on the crystal's structure and ground state.", "Without a U, r²SCAN can turn an insulating oxide or halide with moments into a metal.", "The magnetic orders were compared without spin–orbit coupling, which is strong on Ir, and can change which is lowest.", "r²SCAN can give a metal moments that are too large, or that the real one lacks, and can choose the wrong order."], "caution": "Some of these results are doubtful; see the notes after them.", "structure": {"cell": {"a": 5.417, "b": 9.571, "c": 5.056, "beta": 110.89}, "sites": [["Na", "4g", 0, 0.17, 0], ["Li", "2c", 0, 0, 0.5], ["Li", "4h", 0, 0.3513, 0.5], ["Ir", "2b", 0, 0.5, 0], ["O", "4i", 0.2899, 0, 0.2323], ["O", "8j", 0.219, 0.361, 0.2456]], "relaxed_in": "r²SCAN", "starting_structure": "a calculated one from the Alexandria database"}, "values": {"band_gap_eV": 0.55, "gap_type": "indirect", "valence_top_at": "zone-boundary point k = (0, 1, 0)", "conduction_bottom_at": "Γ", "least_direct_gap_eV": 0.69, "least_direct_gap_at": "zone-boundary point k = (0, 1, 0)", "band_gap_with_spin_orbit_eV": null, "sizes_of_the_largest_moments_within_atomic_spheres_μB": {"Ir": 0.83, "O": 0.19}}, "ground_state": {"method": "r²SCAN", "program": "dft", "energy_above_hull_meV_per_atom": 47, "band_gap_eV": 0.0, "band_gap_with_spin_orbit_eV": 0.0, "magnetic_order": "ferromagnetic"}, "notes_on_the_results": {"notes": ["Both edges belong to the majority spin.", "HSE06 can hold up moments and open a false gap in a compound of a 4d or 5d metal that is really a metal, as many ruthenates and molybdates are.", "The structure was relaxed as a metal's, since r²SCAN leaves it no gap."]}, "run_times": {"this_property": ["HSE06 single point with band energies, 3 runs (12 atoms, 135 k-points, spin-polarised): from 40 s to 2.3 min (both of those: bands at 14 k-points) on 16 vCPUs, summing to 4.9 min.", "PBEsol+U single point, 6 runs (12 atoms, 3×3×3 k-mesh, spin-polarised): 8 to 10 s each on 4 vCPUs (Intel Xeon), summing to 56 s.", "PBEsol+U search for the lowest filling of the orbitals (12 atoms, 3×3×3 k-mesh, spin-polarised, light settings): 39 s on 4 vCPUs (Intel Xeon).", "Together these used 85 vCPU-minutes."]}}